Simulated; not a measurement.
{"formula": "Mg2TiTa2N6", "space_group": "C2/m", "property": "relaxed structure and formation energy", "method": {"name": "r²SCAN", "program": "dft", "known_error": "On compounds other than oxides and halides in our tests, it missed measured formation enthalpies by 0.06 eV per atom and volumes by 1.6% on average. Its competing phases and elements may have used any of our builds. Put on one zero, their energies agreed within 0.13 meV per atom in nine of ten, but about one magnetic run in fifty ended in another state."}, "notes": ["A learned potential took the relaxation's first steps, and DFT finished it. No distortion of lower symmetry was looked for, except any that an order of spins or orbitals brings, so the crystal may be unstable against one.", "The values with spin–orbit coupling rest on a further run, with no atom moved. All the others leave it out.", "The hull is built from a list of measured and predicted phases of these elements, in the same method. Most of those were relaxed by a learned potential and then loosely by DFT, which in a few left the potential's cell as it was.", "In our tests the cohesive energies of 22 transition metals missed by 0.4 eV per atom on average, and a compound carries its elements' errors in proportion.", "A label such as N1 counts that element's sites, in the structure's order.", "The formation energy is relative to hcp Mg, ω-Ti (lower in r²SCAN than its usual form), bcc Ta and N₂ molecules.", "Our list of phases has no other structure of this formula, so none was compared."], "structure": {"cell": {"a": 5.28, "b": 9.208, "c": 5.334, "beta": 108.17}, "sites": [["Mg", "4g", 0, 0.1656, 0], ["Ti", "2c", 0, 0, 0.5], ["Ta", "4h", 0, 0.3355, 0.5], ["N", "4i", 0.2496, 0, 0.2834], ["N", "8j", 0.2324, 0.1732, 0.7223]], "relaxed_in": "r²SCAN", "before_relaxation": {"source": "a calculated one from the Alexandria database", "space_group": "C2/m", "cell": {"a": 5.307, "b": 9.255, "c": 5.375, "beta": 108.1}, "sites": [["Mg", "4g", 0, 0.1655, 0], ["Ti", "2c", 0, 0, 0.5], ["Ta", "4h", 0, 0.3356, 0.5], ["N", "4i", 0.25, 0, 0.2826], ["N", "8j", 0.2328, 0.1728, 0.7228]]}}, "values": {"formation_energy_eV_per_atom": -1.314, "energy_above_hull_meV_per_atom": 79, "cohesive_energy_eV_per_atom": 6.11, "band_gap_eV": 1.08, "gap_is_direct": false, "least_direct_gap_eV": 1.55, "density_g_per_cm3": 7.31, "volume_Å3_per_atom": 11.2, "magnetic_order": "none", "formation_energy_with_spin_orbit_eV_per_atom": -1.312, "band_gap_with_spin_orbit_eV": 1.05, "least_direct_gap_with_spin_orbit_eV": 1.55, "dimensions_of_bonding": 3, "is_polar": false, "nearest_neighbours_Å": {"Ti–N": 2.01, "Ta–N": 2.06, "Mg–N": 2.2}, "neighbours": {"Mg": "6 N (2 at 2.20 and 4 at 2.26 Å) [MgN₆ octahedron, angles 84 to 98°]", "Ti": "6 N (2 at 2.01 and 4 at 2.13 Å), 6 Ta (4 at 3.04 and 2 at 3.09 Å) and 4 Mg at 3.07 Å [TiN₆ octahedron, angles 83 to 97°]", "Ta": "6 N (2 at 2.06, 2 at 2.10 and 2 at 2.11 Å), 3 Ta (1 at 3.03 and 2 at 3.07 Å), 3 Ti (2 at 3.04 and 1 at 3.09 Å) and 4 Mg (2 at 3.09 and 2 at 3.11 Å) [TaN₆ octahedron, angles 85 to 98°]", "N1": "1 Ti at 2.01 Å, 2 Ta at 2.10 Å and 2 Mg at 2.26 Å", "N2": "2 Ta at 2.06 and 2.11 Å, 1 Ti at 2.13 Å and 2 Mg at 2.20 and 2.26 Å"}, "shortest_distances_of_other_pairs_Å": {"Mg–Mg": 3.05}, "lowest_mixture_of_other_formulas": [{"formula": "Ta3N5", "space_group": "Cmcm", "share_of_atoms": 0.364, "formation_energy_eV_per_atom": -1.274, "structure_is_from": "the Materials Project"}, {"formula": "MgTiN2", "space_group": "R-3m", "share_of_atoms": 0.364, "formation_energy_eV_per_atom": -1.564, "structure_is_from": "the Materials Project"}, {"formula": "Mg2TaN3", "space_group": "C2/m", "share_of_atoms": 0.273, "formation_energy_eV_per_atom": -1.323, "structure_is_by_analogy": true}], "energy_above_that_mixture_meV_per_atom": 79}, "notes_on_the_results": {"notes": ["Through its 6 N, Mg shares edges with 3 Mg, 2 Ti and 4 Ta, and corners with 2 Ti and 4 Ta. Through its 6 N, Ti shares edges with 4 Mg and 6 Ta, and corners with 4 Mg. Through its 6 N, Ta shares edges with 4 Mg, 3 Ti and 3 Ta, and corners with 4 Mg.", "No moments survive from a start with parallel spins.", "The band gap is indirect, from Γ to the zone-boundary point k = (0, 1, 0). The least direct gap lies at a point near k = (0, 0.89, 0). Here k is in the reciprocal axes of the conventional cell.", "At its size, the gap in r²SCAN is typically 20 to 40% too narrow, by our tests, and can be under half the real one."]}, "run_times": {"relaxation_and_ground_state": ["The learned potential PET-MAD, first guess at the structure, which DFT may not use (11 atoms): 13 s on 4 vCPUs (AMD EPYC).", "r²SCAN single point, 3 runs (11 atoms): from 7 s (60 k-points) to 17 s (288 k-points) on 4 vCPUs (AMD EPYC), summing to 37 s.", "r²SCAN relaxation (11 atoms, 80 k-points, 5 steps): 10 s on 4 vCPUs (AMD EPYC).", "r²SCAN single point with band energies (11 atoms, 80 k-points, bands at 150 k-points): 8 s on 16 vCPUs (AMD EPYC).", "r²SCAN single point with band energies, 2 runs (11 atoms, 80 k-points, bands at 10 k-points): 8 s each on 4 vCPUs (AMD EPYC).", "r²SCAN+SOC single point with band energies (11 atoms, 60 k-points, bands at 11 k-points): 9 s on 16 vCPUs (AMD EPYC).", "Together these used 9.6 vCPU-minutes."]}}